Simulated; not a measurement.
{"step": "cyclo[C(CH(CH3)2)CH(O)CHC(CH3)CHCH]* → cymene* + O*", "abbreviations": {"cymene": "p-cymene, C10H14"}, "face": "Ru(0001)", "about": "Part of a network of reactions for the thermal atomic layer deposition of Ru on itself. The slab was cut from the crystal at rev-vdW-DF2's lattice (a = 2.711, c = 4.276 Å), and is 6.4 Å thick, with its lowest 50% of atoms held. In rev-vdW-DF2's tests of this slab with Cl, CO and an adatom, a finer k-mesh than the energies' moved an energy of adsorption by up to 0.01 eV (0.5%), a wider cell (where the site was the same) by 0.01 eV (0.6%), and more held layers by 0.07 eV (3.3%), where the percentages are of those energies' mean size.", "method": "Plane-wave PAW DFT in our DFT code. rev-vdW-DF2 made the structures and vibrations, from starts that learned potentials proposed, and r²SCAN+rVV10, optB88-vdW and RPBE are single points on those structures. optB88-vdW is close kin to rev-vdW-DF2, so their agreement shows little, and RPBE has no dispersion, so it binds large fragments too weakly. A star marks what is adsorbed. Each fragment is alone in its cell on a clean face, where a film that grows is crowded and rough. Energies are electronic, with no zero-point energy unless they say so. The slab is Ru100, with its lowest 50 atoms held, in a cell of 1.59 nm² by 25 Å, with a dipole correction. Its k-mesh is 2×2 shifted for structures and 3×3 shifted for energies, which are extrapolated from a Gaussian smearing of 0.2 eV. Each energy had a search for lower electronic states. rev-vdW-DF2's also tested for a magnet, and the other methods have spin only where it found one. Wavenumbers are with the slab held still, so by the reduced mass the stretch of a bond to one of its atoms is too low, by up to about half where that atom is much the lighter. Reactants and products are each at their lowest found, and apart, from runs that aren't among those timed here. Atoms count as bonded within 1.22 times the sum of their covalent radii plus 0.1 Å, and hollows of different stacking aren't told apart.", "search": "The learned potential PET-MAD began 18 scans and 40 guesses with the bonds half made, and refined the lowest, which it also tried at 24 other places. Another learned potential climbed from 32 copies of the lowest tops. DFT tried 4 of the lowest paths, and a lower one may exist. Moves between sites and conformers are taken to be faster than the step. One calculator jumped between all these structures, which is the likely cause of any warning on its trajectory's energy.", "known_errors": ["Against 15 barriers of small molecules on Ru, Rh, Ir and NiAl, derived from measurements (three are those of functionals that match molecular beams, one of them RPBE), the mean absolute error was 0.41 eV (46% of the mean size) in rev-vdW-DF2, 0.50 (55%) in r²SCAN+rVV10, 0.35 (39%) in optB88-vdW and 0.16 (18%) in RPBE. On average rev-vdW-DF2 put the 7 from the gas 0.56 eV (77%) too low, the 5 splittings on the surface 0.29 eV (31%) too low and the 3 recombinations 0.28 eV (22%) too high. In rev-vdW-DF2, 29 differences between them of over 0.2 eV (0.87 on average) were 58% off, and 86% had the right sign. So rev-vdW-DF2 missed our pass mark (0.2 eV and 25%, with differences under 50% off and 85% right in sign). RPBE met it. Trends between faces are barely tested. No measured case had a halogen, a precursor or a large ligand, or was on Mo or a silicide.", "A random 162 steps were searched again on PET-MAD alone, about three times as hard and from another seed. In rev-vdW-DF2 its top was over 0.1 eV lower (about 14% of a typical barrier) in 24, and that much higher in 11. Only 10 of the lower ones were converged saddles that lead to the products, and those were at most 0.5 eV lower.", "As a test of the program alone, VASP made r²SCAN+rVV10 single points on the same structures for 1099 steps of smaller fragments without spin. Its barriers differed from our DFT code's by a mean 0.004 eV (0.6% of their mean size), and by at most 0.03."], "outcome": "The top is a saddle that was converged on DFT's forces, with a negative curvature along its mode. DFT relaxations from its two sides gave the structures before and after it. Those could stop at 0.05 eV/Å, so either may be a shelf and no true minimum.", "top_above_the_reactants_eV": {"rev-vdW-DF2": 0.57, "r²SCAN+rVV10": 0.64, "optB88-vdW": 0.5, "RPBE": 0.48, "range": "0.16 eV, 29% of their mean size (0.14 eV without RPBE)"}, "reaction_energy_eV": {"rev-vdW-DF2": -1.44, "r²SCAN+rVV10": -1.56, "optB88-vdW": -1.42, "RPBE": -1.41, "range": "0.15 eV, 10% of their mean size (0.14 eV without RPBE)", "signs": "agree"}, "rates": {"about": "By transition-state theory, at kT/h over the highest in free energy of the top and the two sides, with no tunnelling, diffusion or count of equivalent paths. Where two fragments meet, a constant is per site, and is to be multiplied by both coverages. The adsorbate's atoms vibrate harmonically on a rigid slab, with imaginary modes and those under 50 cm⁻¹ raised to that, which understates the entropy of what is loosely bound.", "°C": [200, 300, 400], "forward": {"rev-vdW-DF2_zero_point_change_to_the_top_eV": 0.01, "rev-vdW-DF2_prefactor_over_the_top_at_300_°C_per_s": "1.4e+13", "log10_rate_constant_per_s": {"rev-vdW-DF2": [6.9, 8.1, 8.9], "r²SCAN+rVV10": [6.2, 7.5, 8.4], "optB88-vdW": [7.7, 8.7, 9.4], "RPBE": [7.9, 8.9, 9.6], "range": [1.7, 1.4, 1.2], "range_without_RPBE": [1.5, 1.2, 1.0]}}, "backward": {"rev-vdW-DF2_zero_point_change_to_the_top_eV": 0.02, "rev-vdW-DF2_prefactor_over_the_top_at_300_°C_per_s": "3.8e+12", "log10_rate_constant_per_s": {"rev-vdW-DF2": [-9.1, -5.3, -2.6], "r²SCAN+rVV10": [-11.1, -6.9, -4.0], "optB88-vdW": [-8.1, -4.5, -1.9], "RPBE": [-7.8, -4.3, -1.7], "range": [3.3, 2.6, 2.3], "range_without_RPBE": [3.0, 2.4, 2.1]}}}, "in_rev-vdW-DF2": {"apart": {"cyclo[C(CH(CH3)2)CH(O)CHC(CH3)CHCH]*": "H to 1 Ru; C to 1 Ru (×5); O to 1 Ru", "cymene*": "C to 1 Ru (×5); H to 1 Ru", "O*": "O to 3 Ru"}, "along_the_path": {"before": {"eV_against_the_top_on_the_structures_mesh": -0.07, "parting_C21–O23_Å": 1.51, "bonded": "C to 1 Ru (×5); O to 3 Ru"}, "top": {"eV_against_the_top_on_the_structures_mesh": 0.0, "parting_C21–O23_Å": 1.73, "bonded": "C to 1 Ru (×5); O to 3 Ru"}, "after": {"eV_against_the_top_on_the_structures_mesh": -1.62, "parting_C21–O23_Å": 2.74, "bonded": "C to 1 Ru (×6); O to 3 Ru"}}, "at_the_top": {"bonds_to_the_slab_Å": {"C5–Ru(s)": [2.27], "C6–Ru(s)": [2.29], "C8–Ru(s)": [2.23], "C10–Ru(s)": [2.24], "O23–Ru(s)": [2.04, 2.12, 2.16], "C24–Ru(s)": [2.22]}, "own_bonds_Å": {"C1–C5": 1.51, "C5–C6": 1.46, "C6–C8": 1.42, "C8–C10": 1.48, "C10–C11": 1.54, "C11–C13": 1.54, "C11–C17": 1.52, "C10–C21": 1.48, "C21–O23": 1.73, "C5–C24": 1.44, "C21–C24": 1.48}, "bader_charge_e": -0.95, "bader_charges_e": {"C1": 0.02, "C5": -0.08, "C6": -0.12, "C8": -0.12, "C10": -0.11, "C11": 0.07, "C13": 0.02, "C17": 0.02, "C21": 0.19, "O23": -0.87, "C24": -0.12}, "work_function_eV": {"clean": 5.29, "with_it": 4.32}, "d_band_centre_of_the_bonded_atoms_when_clean_eV": -1.46, "largest_move_of_a_slab_atom_Å": 0.17, "wavenumbers_cm-1": "397i 66 83 101 110 132 176 191 207 218 234 244 296 317 343 352 366 407 433 435 490 500 543 573 636 694 733 787 839 844 873 889 926 937 945 980 1004 1031 1073 1082 1106 1119 1137 1156 1217 1266 1278 1289 1320 1342 1352 1357 1359 1367 1382 1409 1419 1424 1429 1444 1445 2728 2848 2894 2938 2949 2959 2964 2973 2997 3012 3014 3034 3035 3049", "structure_Å": "C1 0.00 0.00 2.93; H2 0.11 0.10 4.03; H3 -1.08 -0.09 2.71; H4 0.49 -0.94 2.63; C5 0.62 1.21 2.26; C6 2.07 1.27 2.20; H7 2.62 0.39 2.56; C8 2.74 2.52 2.18; H9 3.78 2.55 2.52; C10 2.01 3.81 2.29; C11 2.79 4.83 3.12; H12 3.82 4.86 2.71; C13 2.89 4.35 4.58; H14 3.51 5.03 5.17; H15 3.33 3.34 4.65; H16 1.89 4.31 5.05; C17 2.26 6.25 3.10; H18 1.22 6.32 3.45; H19 2.24 6.70 2.07; H20 2.88 6.92 3.71; C21 0.56 3.73 2.54; H22 0.18 4.26 3.42; O23 -0.08 4.85 1.39; C24 -0.12 2.45 2.27; H25 -1.14 2.38 2.66; Ru(s) 0.00 1.79 0.16; Ru(s) 2.75 1.79 0.08; Ru(s) 1.48 4.16 0.14; Ru(s) 0.01 6.53 0.03; Ru(s) -1.40 4.12 0.01"}}, "notes": ["Whatever has over nine atoms other than H is in a wider cell than the rest. Each energy is taken against its own cell's clean slab."], "run_times": ["a search for a fragment's poses with the learned potential PET-MAD (125 atoms): 1,096 s on 16 vCPUs (AMD EPYC).", "a search for a step's saddles with the learned potential PET-MAD (125 atoms): 2,163 s on 16 vCPUs (AMD EPYC).", "rev-vdW-DF2 search for a saddle and its ends in our DFT code, with the learned potential PET-MAD choosing the steps, 2 runs (125 atoms): 1,613 to 3,468 s each on 16 vCPUs (AMD EPYC).", "rev-vdW-DF2 relaxation of a slab in our DFT code (100 atoms): 82 s on 16 vCPUs (AMD EPYC).", "rev-vdW-DF2 single point on a slab in our DFT code, with a search for lower electronic states, 3 runs (100 to 125 atoms): 47 to 975 s each on 16 vCPUs (AMD EPYC).", "r²SCAN+rVV10 single point on a slab in our DFT code, with a search for lower electronic states, 2 runs (100 to 125 atoms): 266 to 501 s each on 16 vCPUs (AMD EPYC).", "optB88-vdW single point on a slab in our DFT code, with a search for lower electronic states, 2 runs (100 to 125 atoms): 78 to 146 s each on 16 vCPUs (AMD EPYC).", "RPBE single point on a slab in our DFT code, with a search for lower electronic states, 2 runs (100 to 125 atoms): 54 to 153 s each on 16 vCPUs (AMD EPYC).", "searches for saddles and their ends with a learned potential, and not DFT (125 atoms): 14 s on one shared H100.", "rev-vdW-DF2 force constants of an adsorbate by finite differences in our DFT code, 5 runs (125 atoms): 1,358 to 1,905 s each on 16 vCPUs (AMD EPYC)."]}